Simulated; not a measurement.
{"material": "amorphous Ge₃₉Te₆₁", "family": "selector and phase-change alloys", "design": {"base": "Te", "second": "Ge", "second_percent": 39, "third": null, "third_percent": 0, "fourth": null, "fourth_percent": 0}, "nominal_atomic_percent": {"Ge": 39.0, "Te": 61.0}, "method": "One cell of this glass, which learned potentials quenched from the melt and DFT then relaxed. One cell's values scatter about the glass's. The melts were cooled under a load, which was chosen to bring six trial glasses near their measured densities. So fast a quench leaves more disorder than a real glass has, and the composition may really crystallise or unmix. VASP then calculated the cells in r²SCAN+rVV10 at one k-point, without spin. A cell counts as relaxed if no force is over 0.15 eV/Å. A learned potential proposes how the ions follow a strain or a field, and directions in which it slides are pinned. That can leave one cell's modulus a fifth too high. The moduli are Voigt's averages, an upper bound. Neighbours are counted within 0.4 Å of the sum of their covalent radii but not across four-membered rings, and their means are over the atoms. The mean bond length averages each kind of bond's median. The formation energy is from the elements' crystals and molecules, whose runs had their own cutoff and k-meshes, with no correction. The electrons' responses are plain r²SCAN's. The spectrum is of independent electrons on a finer mesh, with the empty bands raised by HSE06's shift. Tauc's line is fitted where α is 100,000 to 400,000 per cm. The index is at 1550 nm, from that spectrum alone. The index leaves out the defects' absorption, below the Tauc gap or under 0.25 eV in r²SCAN. A nearly gapless cell's index can be a fifth from the others'.", "check_against_measurements": {"summary": "Against measurements on chalcogenide films and glasses, this method's mean error, and its root-mean-square error in a change, were: density 3% low and 4% (32 cases, and 1 with no value); Young's modulus 14% low and 20% (32 cases); index 7% high and 11% (18 cases); dielectric constant κ 4% high and 24% (8 cases, and 2 with no value); Tauc gap 22% low and 29% (27 cases). Over amorphous materials of all sorts, they were 1% high and 2% for 50 bond lengths, and 1% high and 13% for 53 coordination numbers. Between like materials the Tauc gap did no better than predicting no change. There were too few cases to judge dielectric constant κ. No formation energy or thermal conductivity was compared.", "properties": {"density": {"bar": "met", "least_change_taken_as_resolved": "10%"}, "Young's modulus": {"bar": "missed, with an error in a change of 20%, against a bar of 13% and 44% for predicting no change", "least_change_taken_as_resolved": "22%"}, "refractive index": {"bar": "missed, with an error in a change of 11%, against a bar of 3.5% and 22% for predicting no change", "least_change_taken_as_resolved": "13%"}, "mean bond length": {"bar": "missed, with an error in a change of 2.7% among films, against a bar of 2% and 22% for predicting no change", "least_change_taken_as_resolved": "4%"}, "mean coordination number": {"bar": "missed, with an error in a change of 13% (15% among films), against a bar of 10% and 69% for predicting no change", "least_change_taken_as_resolved": "17%"}}, "failed": {"Tauc gap, between like materials": "an error in a change of 29%, against a bar of 9% and 24% for predicting no change"}}, "atoms_in_the_cell": {"Ge": 39, "Te": 61}, "density_g_per_cm3": 5.644, "youngs_modulus_gpa": 29.679, "mean_coordination": 2.76, "mean_bond_length_angstrom": 2.707, "formation_energy_ev_per_atom": 0.048, "bulk_modulus_gpa": 21.885, "shear_modulus_gpa": 11.648, "failures": [], "structure_from_the_learned_potential": {"cubic_cell_side_angstrom": 14.59, "positions_angstrom": {"Ge": [[2.765, 14.519, 10.904], [4.003, 4.53, 13.837], [6.234, 3.161, 3.444], [7.482, 4.796, 8.441], [8.512, 5.47, 0.392], [6.372, 7.012, 1.646], [6.035, 0.393, 9.689], [11.025, 9.557, 0.261], [6.406, 12.193, 5.37], [8.308, 10.53, 3.059], [0.007, 3.758, 6.145], [4.204, 3.775, 6.672], [1.994, 12.48, 12.27], [1.133, 10.589, 13.729], [0.091, 1.711, 12.949], [10.564, 13.051, 5.276], [6.354, 8.552, 5.658], [13.754, 8.148, 7.212], [5.935, 14.174, 13.329], [9.075, 13.481, 1.016], [9.067, 5.215, 4.372], [0.0, 3.072, 2.244], [11.871, 6.042, 13.502], [11.119, 3.555, 11.052], [8.872, 11.709, 8.284], [2.909, 10.087, 6.012], [2.03, 8.546, 9.807], [12.887, 6.329, 2.956], [4.085, 8.7, 12.819], [13.333, 0.757, 9.623], [10.063, 1.336, 7.93], [13.098, 13.073, 13.881], [5.331, 14.411, 2.446], [9.113, 8.115, 8.368], [13.744, 1.448, 5.311], [9.242, 14.172, 11.646], [6.33, 6.248, 11.493], [11.553, 7.814, 4.368], [13.083, 10.437, 11.045]], "Te": [[14.141, 11.216, 1.037], [0.093, 14.196, 6.966], [1.659, 4.303, 3.936], [12.275, 3.844, 3.193], [2.278, 11.483, 3.969], [13.438, 7.282, 0.605], [8.493, 11.042, 0.298], [11.047, 13.204, 9.195], [3.882, 6.077, 1.408], [6.721, 4.237, 13.302], [1.237, 14.441, 14.281], [8.214, 0.79, 14.025], [11.211, 11.3, 12.645], [5.189, 10.561, 7.237], [14.562, 12.556, 10.563], [5.33, 3.472, 9.138], [9.492, 8.065, 2.821], [9.888, 7.695, 13.122], [4.795, 12.705, 0.557], [6.594, 8.352, 13.313], [13.262, 9.746, 4.614], [6.358, 5.68, 4.269], [6.477, 7.184, 8.137], [10.641, 3.866, 14.119], [8.624, 3.249, 2.42], [7.874, 14.145, 3.26], [6.844, 12.73, 11.377], [0.42, 6.164, 8.734], [2.019, 2.293, 7.263], [5.776, 9.475, 2.844], [13.321, 5.334, 11.448], [12.226, 1.084, 12.254], [3.345, 6.395, 11.827], [11.15, 1.045, 5.048], [12.232, 2.979, 8.477], [3.082, 6.581, 7.789], [7.512, 13.781, 7.359], [0.248, 0.626, 3.009], [3.66, 7.662, 5.22], [8.64, 3.459, 6.553], [2.906, 9.298, 0.455], [9.131, 10.151, 6.212], [1.124, 10.316, 7.872], [3.796, 10.538, 10.985], [4.517, 1.444, 12.208], [0.117, 8.73, 12.136], [0.269, 3.912, 14.358], [11.527, 14.299, 1.337], [11.813, 11.944, 3.157], [9.123, 5.709, 10.273], [3.74, 13.73, 8.673], [8.658, 1.856, 10.395], [4.074, 13.841, 4.741], [5.828, 1.631, 5.585], [8.231, 10.061, 10.141], [12.589, 12.289, 6.965], [12.022, 9.065, 9.103], [4.513, 2.226, 1.736], [1.121, 2.116, 10.532], [0.591, 6.912, 4.013], [11.373, 6.518, 6.566]]}}, "structure_relaxed_by_dft": {"cubic_cell_side_angstrom": 14.617, "positions_angstrom": {"Ge": [[2.796, 14.574, 10.849], [3.93, 4.382, 13.895], [6.236, 3.203, 3.412], [7.559, 4.821, 8.429], [8.435, 5.252, 0.424], [6.374, 7.089, 1.537], [6.037, 0.223, 9.613], [11.039, 9.702, 0.346], [6.403, 12.243, 5.332], [8.263, 10.511, 3.058], [0.106, 3.679, 6.232], [4.264, 3.756, 6.673], [2.037, 12.611, 12.395], [1.197, 10.651, 13.823], [0.157, 1.777, 12.975], [10.56, 13.055, 5.253], [6.299, 8.575, 5.564], [13.886, 8.202, 7.25], [5.777, 14.192, 13.308], [8.983, 13.506, 0.951], [9.169, 5.163, 4.411], [0.007, 3.129, 2.247], [11.821, 6.177, 13.54], [11.123, 3.654, 11.094], [9.027, 11.779, 8.346], [2.91, 10.115, 5.967], [2.045, 8.492, 9.969], [12.793, 6.399, 3.077], [4.026, 8.518, 12.846], [13.475, 0.833, 9.696], [10.16, 1.273, 8.101], [13.193, 13.17, 13.922], [5.276, 14.446, 2.472], [9.254, 8.207, 8.394], [13.795, 1.407, 5.234], [9.23, 14.148, 11.653], [6.291, 6.091, 11.447], [11.406, 7.929, 4.459], [13.126, 10.556, 11.136]], "Te": [[14.313, 11.396, 1.157], [0.034, 14.124, 6.898], [1.655, 4.388, 4.003], [12.289, 3.879, 3.221], [2.175, 11.582, 4.016], [13.387, 7.322, 0.699], [8.457, 11.019, 0.31], [11.122, 13.301, 9.33], [3.946, 5.99, 1.409], [6.662, 4.103, 13.317], [1.446, 14.601, 14.323], [8.097, 0.76, 13.949], [11.262, 11.502, 12.733], [5.194, 10.598, 7.196], [0.06, 12.618, 10.632], [5.404, 3.506, 9.158], [9.53, 8.09, 2.657], [9.961, 7.926, 13.131], [4.74, 12.663, 0.632], [6.559, 8.202, 13.309], [13.282, 9.766, 4.657], [6.437, 5.693, 4.277], [6.65, 7.257, 8.101], [10.656, 3.918, 14.135], [8.608, 3.158, 2.297], [7.855, 14.226, 3.216], [6.836, 12.697, 11.361], [0.658, 5.966, 8.434], [2.155, 2.156, 7.211], [5.717, 9.525, 2.794], [13.166, 5.531, 11.425], [12.299, 1.109, 12.253], [3.233, 6.198, 11.817], [11.169, 1.047, 5.156], [12.277, 3.023, 8.554], [3.317, 6.6, 7.945], [7.595, 13.796, 7.378], [0.129, 0.601, 2.847], [3.652, 7.644, 5.274], [8.753, 3.429, 6.576], [2.856, 9.16, 0.455], [9.219, 10.141, 6.281], [1.122, 10.161, 7.9], [3.81, 10.371, 10.988], [4.5, 1.549, 12.099], [0.086, 8.827, 12.265], [0.226, 4.022, 14.377], [11.448, 14.298, 1.276], [11.86, 11.982, 3.109], [9.146, 5.732, 10.331], [3.742, 13.573, 8.653], [8.649, 1.86, 10.428], [4.11, 13.912, 4.822], [5.988, 1.658, 5.574], [8.3, 10.163, 10.211], [12.614, 12.267, 6.944], [12.152, 9.237, 9.119], [4.411, 2.255, 1.769], [1.187, 2.196, 10.556], [0.527, 6.993, 4.07], [10.859, 6.512, 6.579]]}}, "run_times": ["melt and quench on a learned NEP in LAMMPS, and an anneal on PET-MAD-S 1.6, 6 runs (100 atoms): 692 to 911 s each on 4 vCPUs (Intel Xeon).", "r²SCAN+rVV10 relaxation in VASP, 6 runs (100 atoms): 716 to 2,021 s each on 16 vCPUs (AMD EPYC, Intel Xeon).", "r²SCAN response to a field in VASP, 3 runs (100 atoms): 1,626 to 4,010 s each on 16 vCPUs (AMD EPYC, Intel Xeon).", "r²SCAN+rVV10 force constants in VASP, 3 runs (100 atoms): 577 to 1,192 s each on 16 vCPUs (AMD EPYC, Intel Xeon).", "r²SCAN+rVV10 elastic constants in VASP, 6 runs (100 atoms): 863 to 1,800 s each on 16 vCPUs (AMD EPYC, Intel Xeon).", "HSE06 levels in VASP, 4 runs (100 atoms): 159 to 262 s each on 16 vCPUs (AMD EPYC).", "r²SCAN optical spectrum in VASP, 4 runs (100 atoms): 444 to 688 s each on 16 vCPUs (AMD EPYC, Intel Xeon).", "r²SCAN response to a field in VASP, with no result: 112 s on 16 vCPUs (AMD EPYC)."]}